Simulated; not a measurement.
{"formula": "FeNbF6", "space_group": "P-1", "property": "electric field gradients and quadrupole couplings", "method": {"name": "r²SCAN+U (U = 2.5 eV on Fe)", "program": "dft", "known_error": "In our tests on 74 crystals, none a known magnet or with a U, 83 quadrupole couplings lay typically 10% from the measured ones, but small ones can be far off, and in four salts with nearly degenerate d orbitals Fe's Mössbauer splittings were mostly 1.6 to 3 times too large."}, "notes": ["The gradients are for atoms at rest. Vzz is the tensor's principal value of largest size. A coupling is the size of eQVzz/h, for the isotope's tabulated quadrupole moment Q (Stone, IAEA, INDC(NDS)-0833, 2021). A site's number counts its element's sites in the structure's order.", "The gradients are those of the magnetic state, whose order, uneven filling of the orbitals or slight distortion can give a site a gradient or an asymmetry that the structure's symmetry forbids. Where it makes a site's atoms differ, the largest is given. An NQR line leaves out the hyperfine field of that order, which would split it.", "The remaining notes are on the crystal's structure and ground state.", "r²SCAN+U can choose the wrong magnetic order, or give one to a crystal that really has none."], "caution": "The crystal's structure or ground state is in some doubt; see the notes after the results.", "structure": {"cell": {"a": 5.17, "b": 5.207, "c": 5.779, "alpha": 90.35, "beta": 119.18, "gamma": 118}, "sites": [["Fe", "1a", 0, 0, 0], ["Nb", "1g", 0, 0.5, 0.5], ["F", "2i", 0.1161, 0.2617, 0.7499], ["F", "2i", 0.1182, 0.3741, 0.2621], ["F", "2i", 0.5049, 0.1299, 0.2516]], "relaxed_in": "r²SCAN+U (U = 2.5 eV on Fe)", "starting_structure": "a measured one from the Crystallography Open Database"}, "values": {"sites": {"Fe": {"Vzz_1e21_V_per_m2": 17.8, "asymmetry": 0.03}, "Nb": {"Vzz_1e21_V_per_m2": 12.0, "asymmetry": 0.54, "Vzz_axis": "at 42° to its shortest bond (to F)", "isotope": "93Nb", "quadrupole_coupling_size_MHz": 93.0, "highest_NQR_line_MHz": 15.1}, "F1": {"Vzz_1e21_V_per_m2": 7.23, "asymmetry": 0.25}, "F2": {"Vzz_1e21_V_per_m2": 7.31, "asymmetry": 0.21}, "F3": {"Vzz_1e21_V_per_m2": 8.47, "asymmetry": 0.25}}}, "ground_state": {"method": "r²SCAN+U", "program": "dft", "energy_above_hull_meV_per_atom": 2, "magnetic_order": "ferrimagnetic"}, "notes_on_the_results": {"notes": ["By Löwdin's projections, Nb's d orbitals hold 2.85 electrons, and dxy + dx²−y² − (dxz + dyz)/2 − dz² is +0.65, with z along the axis of Vzz. These counts move charge from anions to cations, so they compare only between sites with like neighbours, and to about 0.03 electron. A positive imbalance makes Vzz more positive, but uneven p orbitals, which aren't counted, often outweigh it.", "The remaining notes are on the crystal's structure and ground state.", "The electrons with a U may settle in several states, and this is the lowest that a search found in this cell.", "The crystal has moments on Nb, which has no U, and in our tests on such compounds the gap in r²SCAN+U was typically a third of HSE06's."]}, "run_times": {"this_property": ["r²SCAN+U single point with electric field gradients (8 atoms, 392 k-points, spin-polarised): 16 s on 16 vCPUs (AMD EPYC).", "r²SCAN+U single point (8 atoms, 392 k-points, spin-polarised): 52 s on 16 vCPUs (AMD EPYC).", "Together these used 18 vCPU-minutes."]}}